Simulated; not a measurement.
{"pair": "Sb–W", "atomic_numbers": [51, 74], "series": ["Short-range repulsion between Sb and another atom", "Short-range repulsion between W and another atom"], "about": "The energy of two neutral atoms as they're pushed together, over that of the separate atoms in the same method. It sets how an ion scatters and slows in plasma etching, sputtering and implantation. Each value is that of the lowest electronic state found with the nuclei at rest. A real collision can be too fast to stay in that state, and can eject electrons, and in a solid the neighbours change the last few eV.", "method": "All-electron calculations in PySCF, spin-unrestricted, with scalar relativity (spin-free X2C), Gaussian nuclei, density fitting and no spin–orbit coupling. The basis is Dyall's uncontracted all-electron triple-zeta one, to which we added even-tempered diffuse functions, and d and f functions in its gaps. It has no counterpoise correction. Of the functionals, r²SCAN is the main one, and only ωB97M-V has a term for dispersion.", "search": "At each distance r²SCAN searched the spins and the numbers of filled σ, π, δ and φ orbitals, in the like double-zeta basis, with real orbitals and the symmetry C2v. It moved one electron at a time, tried the neighbouring distances' configurations and orbitals, and tried opposite spins on the two atoms. The other methods ranked up to twelve of its configurations within 2 eV of its lowest, in that basis. Its own lowest few and each of theirs were then run in the triple-zeta basis, where each method gives its lowest. They all start from r²SCAN's orbitals, so they can miss a state that it puts higher or lacks, as where Hartree–Fock would part the two spins further, or slide into another of the same symmetry. No solution's stability was tested, so one may be a saddle point, and too high. For each free atom, up to eight within 2 eV were run in every method. A d-block atom was also run from every high-spin filling of its s and d orbitals, and of their hybrids. Under about 100 eV, Hartree–Fock then made a like search of its own for the pair, and gives the lower of its two results. MP2 and CCSD(T) weren't run on that search's states.", "correlated_methods": "CCSD(T) is unrestricted MP2 in the triple-zeta basis, plus the difference between CCSD(T) and MP2 in the double-zeta one, without its highest empty orbitals. For the pair it's the lowest over the configurations that are lowest in r²SCAN, ωB97M-V or MP2. A run with an amplitude over 0.6 has broken down, and isn't counted, for the pair or for an atom. CCSD(T) also needs the same Hartree–Fock determinant in both bases. So under 100 eV it isn't given where a jump in the difference between their MP2 correlation energies suggests otherwise, as at about 0.2% of points. MP2 and CCSD(T) correlate the outer 41 of the 125 electrons, and are given only at distances where a gap still lies between those and the rest. In MP2 tests of four heavy pairs that freeze shallow shells, that raised the repulsion by up to 4% at 20 to 110 eV, and by up to 16% at a few eV.", "formulas": "ZBL, Kr–C and Molière aren't calculations of this pair. They're the general screened Coulomb formulas that simulators of sputtering and implantation use, with the last two on Firsov's screening length, as in SDTrimSP's manual (Mutzke et al., report IPP 2019-02).", "numerical_checks": "A sample of 89 pairs was searched again, about twice as widely. Atoms with open d shells are the hardest to search, and there is one such atom in 39 of those pairs, and two in 14. Of the sample's 1845 distances, the second search was over 0.05 eV lower at 5 (at worst by 0.08 eV, for Mg–La at 2.2 Å, or 4% of its energy of 2.11 eV), and the first at 4 (at worst by 0.12 eV, for Br–Zr at 2 Å, or 7.1% of its energy of -1.67 eV). At 24 test geometries of 12 pairs, a much finer grid, exact integrals on the same density, and dropping fewer nearly dependent functions each moved r²SCAN's repulsion by at most 0.004 eV, and at most 0.7%.", "lab_check": "This sort of pair hasn't been checked against measurements, which we have only for pairs of noble gases. Pairs of noble gases missed our check against 26 curves of 14 pairs, which were fitted to the scattering of fast beams between 1954 and 1974, and mostly come from one review (Leonas, Sov. Phys. Usp. 15, 266 (1973)). At the middles of those curves, from 0.4 to 78 eV, r²SCAN's closest approach is off by a mean 5.4% (the mark was 5%, the signed mean is +3.7% and the worst 13%), CCSD(T)'s by 5.4% and the ZBL formula's by 9.7%. In its changes between pairs, of a mean 0.61 Å, r²SCAN is off by 21% (the mark was a third), with the right sign in 219 of the 222 over 0.1 Å.", "doubts": ["All the methods lack spin–orbit coupling, which is strong in W. In rough tests of six pairs with W, Pt, Pb or Bi (smeared r²SCAN without spin, in the double-zeta basis), it raised the repulsion by 8 to 48% at 2 to 5 eV, and moved it by up to 5% near 35 eV, and by at most 0.6% over 200 eV. So the last few eV are probably too low, and the free atom's spin needn't be the real one's."], "free_atoms_in_r²SCAN": {"Sb": {"spin": 3, "highest_filled_level_eV": -5.83}, "W": {"spin": 6, "highest_filled_level_eV": -4.3}}, "energies_eV": [{"distance_Å": 0.4, "r²SCAN": 8261.9, "LDA": 8240.6, "PBE0": 8256.5, "ωB97M-V": 8261.0, "Hartree–Fock": 8270.5, "ZBL": 9113.1, "Kr–C": 7958.6, "Molière": 9634.7}, {"distance_Å": 0.45, "r²SCAN": 5703.5, "LDA": 5687.0, "PBE0": 5700.1, "ωB97M-V": 5703.6, "Hartree–Fock": 5711.6, "MP2": 5710.1, "ZBL": 6420.3, "Kr–C": 5537.0, "Molière": 6964.5}, {"distance_Å": 0.5, "r²SCAN": 4065.0, "LDA": 4051.1, "PBE0": 4062.5, "ωB97M-V": 4065.4, "Hartree–Fock": 4072.5, "ZBL": 4627.3, "Kr–C": 3939.9, "Molière": 5110.2}, {"distance_Å": 0.6, "r²SCAN": 2217.6, "LDA": 2206.8, "PBE0": 2216.2, "ωB97M-V": 2218.3, "Hartree–Fock": 2226.2, "ZBL": 2533.8, "Kr–C": 2103.7, "Molière": 2840.7}, {"distance_Å": 0.7, "r²SCAN": 1268.8, "LDA": 1260.1, "PBE0": 1268.1, "ωB97M-V": 1269.7, "Hartree–Fock": 1278.2, "ZBL": 1462.8, "Kr–C": 1184.5, "Molière": 1627.2}, {"distance_Å": 0.8, "r²SCAN": 747.0, "LDA": 740.0, "PBE0": 746.6, "ωB97M-V": 747.8, "Hartree–Fock": 755.5, "ZBL": 878.6, "Kr–C": 692.5, "Molière": 952.1}, {"distance_Å": 0.9, "r²SCAN": 457.8, "LDA": 451.9, "PBE0": 457.5, "ωB97M-V": 458.2, "Hartree–Fock": 465.2, "ZBL": 544.7, "Kr–C": 415.9, "Molière": 566.0}, {"distance_Å": 1.0, "r²SCAN": 291.1, "LDA": 285.8, "PBE0": 290.8, "ωB97M-V": 291.3, "Hartree–Fock": 298.0, "MP2": 289.5, "CCSD(T)": 291.3, "ZBL": 346.8, "Kr–C": 254.7, "Molière": 340.7}, {"distance_Å": 1.1, "r²SCAN": 189.4, "LDA": 184.5, "PBE0": 189.1, "ωB97M-V": 189.4, "Hartree–Fock": 196.2, "MP2": 187.9, "CCSD(T)": 189.5, "ZBL": 226.1, "Kr–C": 158.3, "Molière": 207.1}, {"distance_Å": 1.2, "r²SCAN": 124.7, "LDA": 120.2, "PBE0": 124.5, "ωB97M-V": 124.6, "Hartree–Fock": 131.4, "MP2": 123.1, "CCSD(T)": 124.7, "ZBL": 150.5, "Kr–C": 99.49, "Molière": 127.0}, {"distance_Å": 1.3, "r²SCAN": 82.52, "LDA": 78.64, "PBE0": 82.56, "ωB97M-V": 82.63, "Hartree–Fock": 89.32, "MP2": 80.98, "CCSD(T)": 82.38, "ZBL": 102.2, "Kr–C": 63.08, "Molière": 78.4}, {"distance_Å": 1.4, "r²SCAN": 54.72, "LDA": 51.26, "PBE0": 54.82, "ωB97M-V": 54.83, "Hartree–Fock": 60.92, "MP2": 53.28, "CCSD(T)": 54.51, "ZBL": 70.57, "Kr–C": 40.27, "Molière": 48.69}, {"distance_Å": 1.5, "r²SCAN": 36.11, "LDA": 33.04, "PBE0": 36.11, "ωB97M-V": 36.07, "Hartree–Fock": 41.23, "MP2": 34.9, "CCSD(T)": 35.82, "ZBL": 49.5, "Kr–C": 25.86, "Molière": 30.39}, {"distance_Å": 1.6, "r²SCAN": 23.02, "LDA": 20.27, "PBE0": 23.05, "ωB97M-V": 23.0, "Hartree–Fock": 27.99, "MP2": 21.99, "CCSD(T)": 22.73, "ZBL": 35.22, "Kr–C": 16.69, "Molière": 19.06}, {"distance_Å": 1.8, "r²SCAN": 7.839, "LDA": 5.624, "PBE0": 7.933, "ωB97M-V": 8.007, "Hartree–Fock": 12.39, "MP2": 7.32, "CCSD(T)": 7.712, "ZBL": 18.48, "Kr–C": 7.035, "Molière": 7.578}, {"distance_Å": 2.0, "r²SCAN": 0.946, "LDA": -1.0, "PBE0": 1.05, "ωB97M-V": 1.19, "Hartree–Fock": 4.956, "MP2": 0.894, "CCSD(T)": 0.864, "ZBL": 10.07, "Kr–C": 3.004, "Molière": 3.051}, {"distance_Å": 2.2, "r²SCAN": -1.812, "LDA": -3.559, "PBE0": -1.702, "ωB97M-V": -1.525, "Hartree–Fock": 1.555, "MP2": -1.482, "CCSD(T)": -1.837, "ZBL": 5.649, "Kr–C": 1.296, "Molière": 1.241}, {"distance_Å": 2.4, "r²SCAN": -2.626, "LDA": -4.162, "PBE0": -2.518, "ωB97M-V": -2.341, "Hartree–Fock": 0.083, "MP2": -2.122, "CCSD(T)": -2.577, "ZBL": 3.237, "Kr–C": 0.564, "Molière": 0.509}], "closest_approach": {"about": "The turning point of a head-on collision with that energy in the centre-of-mass frame, by interpolating each method's energies.", "values": [{"energy_eV": 1, "distance_Å": {"r²SCAN": 1.997, "LDA": 1.918, "PBE0": 2.002, "ωB97M-V": 2.009, "Hartree–Fock": 2.246, "MP2": 1.994, "CCSD(T)": 1.993, "ZBL": 2.84, "Kr–C": 2.262, "Molière": 2.248}, "formulas'_errors_in_%_of_r²SCAN's_distance": {"ZBL": 42.2, "Kr–C": 13.2, "Molière": 12.6}, "of_the_methods_but_Hartree–Fock": {"spread_in_%_of_r²SCAN's_distance": 4.6, "against_ZBL": "all stop the atoms closer together"}}, {"energy_eV": 3, "distance_Å": {"r²SCAN": 1.92, "LDA": 1.86, "PBE0": 1.923, "ωB97M-V": 1.927, "Hartree–Fock": 2.099, "MP2": 1.911, "CCSD(T)": 1.916, "ZBL": 2.428, "Kr–C": 2.0, "Molière": 2.004}, "formulas'_errors_in_%_of_r²SCAN's_distance": {"ZBL": 26.5, "Kr–C": 4.2, "Molière": 4.4}, "of_the_methods_but_Hartree–Fock": {"spread_in_%_of_r²SCAN's_distance": 3.5, "against_ZBL": "all stop the atoms closer together"}}, {"energy_eV": 10, "distance_Å": {"r²SCAN": 1.76, "LDA": 1.722, "PBE0": 1.761, "ωB97M-V": 1.762, "Hartree–Fock": 1.85, "MP2": 1.749, "CCSD(T)": 1.757, "ZBL": 2.002, "Kr–C": 1.718, "Molière": 1.74}, "formulas'_errors_in_%_of_r²SCAN's_distance": {"ZBL": 13.8, "Kr–C": -2.4, "Molière": -1.2}, "of_the_methods_but_Hartree–Fock": {"spread_in_%_of_r²SCAN's_distance": 2.3, "against_ZBL": "all stop the atoms closer together"}}, {"energy_eV": 30, "distance_Å": {"r²SCAN": 1.542, "LDA": 1.521, "PBE0": 1.542, "ωB97M-V": 1.542, "Hartree–Fock": 1.582, "MP2": 1.534, "CCSD(T)": 1.54, "ZBL": 1.648, "Kr–C": 1.466, "Molière": 1.503}, "formulas'_errors_in_%_of_r²SCAN's_distance": {"ZBL": 6.9, "Kr–C": -4.9, "Molière": -2.6}, "of_the_methods_but_Hartree–Fock": {"spread_in_%_of_r²SCAN's_distance": 1.4, "against_ZBL": "all stop the atoms closer together"}}, {"energy_eV": 100, "distance_Å": {"r²SCAN": 1.253, "LDA": 1.243, "PBE0": 1.253, "ωB97M-V": 1.253, "Hartree–Fock": 1.271, "MP2": 1.25, "CCSD(T)": 1.253, "ZBL": 1.306, "Kr–C": 1.199, "Molière": 1.249}, "formulas'_errors_in_%_of_r²SCAN's_distance": {"ZBL": 4.2, "Kr–C": -4.3, "Molière": -0.3}, "of_the_methods_but_Hartree–Fock": {"spread_in_%_of_r²SCAN's_distance": 0.8, "against_ZBL": "all stop the atoms closer together"}}, {"energy_eV": 300, "distance_Å": {"r²SCAN": 0.993, "LDA": 0.989, "PBE0": 0.993, "ωB97M-V": 0.993, "Hartree–Fock": 0.998, "ZBL": 1.033, "Kr–C": 0.966, "Molière": 1.025}, "formulas'_errors_in_%_of_r²SCAN's_distance": {"ZBL": 4.0, "Kr–C": -2.7, "Molière": 3.2}, "of_the_methods_but_Hartree–Fock": {"spread_in_%_of_r²SCAN's_distance": 0.4, "against_ZBL": "all stop the atoms closer together"}}, {"energy_eV": 1000, "distance_Å": {"r²SCAN": 0.744, "LDA": 0.743, "PBE0": 0.744, "ωB97M-V": 0.744, "Hartree–Fock": 0.746, "ZBL": 0.774, "Kr–C": 0.731, "Molière": 0.791}, "formulas'_errors_in_%_of_r²SCAN's_distance": {"ZBL": 4.0, "Kr–C": -1.8, "Molière": 6.3}, "of_the_methods_but_Hartree–Fock": {"spread_in_%_of_r²SCAN's_distance": 0.2, "against_ZBL": "all stop the atoms closer together"}}, {"energy_eV": 3000, "distance_Å": {"r²SCAN": 0.549, "LDA": 0.548, "PBE0": 0.549, "ωB97M-V": 0.549, "Hartree–Fock": 0.549, "ZBL": 0.571, "Kr–C": 0.542, "Molière": 0.59}, "formulas'_errors_in_%_of_r²SCAN's_distance": {"ZBL": 4.1, "Kr–C": -1.2, "Molière": 7.6}, "of_the_methods_but_Hartree–Fock": {"spread_in_%_of_r²SCAN's_distance": 0.1, "against_ZBL": "all stop the atoms closer together"}}]}, "momentum_transfer_cross_section": {"about": "The classical scattering integral of 1 − cos θ over the impact area, at that energy in the centre-of-mass frame, by our own quadrature. A calculated curve counts only where it's positive, so the pair's attraction is left out. The nuclear stopping is the energy that the moving atom loses to one at rest, integrated over the impact area, and so is that area times half its loss in a head-on collision. It's for the elements' mean masses, and leaves out electronic stopping.", "values": [{"energy_eV": 100, "area_Å²": {"r²SCAN": 5.69, "LDA": 5.58, "PBE0": 5.69, "ωB97M-V": 5.69, "Hartree–Fock": 5.85, "MP2": 5.64, "CCSD(T)": 5.68, "ZBL": 6.14, "Kr–C": 5.09, "Molière": 5.46}, "formulas'_errors_in_%_of_r²SCAN's_area": {"ZBL": 8.0, "Kr–C": -10.5, "Molière": -4.0}, "nuclear_stopping": {"Sb on W": {"energy_in_the_laboratory_eV": 166, "eV_Å²": {"r²SCAN": 453.0, "ZBL": 489.0}}, "W on Sb": {"energy_in_the_laboratory_eV": 251, "eV_Å²": {"r²SCAN": 684.0, "ZBL": 739.0}}}}, {"energy_eV": 300, "area_Å²": {"r²SCAN": 3.66, "LDA": 3.62, "PBE0": 3.65, "ωB97M-V": 3.66, "Hartree–Fock": 3.7, "ZBL": 3.91, "Kr–C": 3.39, "Molière": 3.76}, "formulas'_errors_in_%_of_r²SCAN's_area": {"ZBL": 6.9, "Kr–C": -7.3, "Molière": 2.9}, "nuclear_stopping": {"Sb on W": {"energy_in_the_laboratory_eV": 499, "eV_Å²": {"r²SCAN": 874.0, "ZBL": 935.0}}, "W on Sb": {"energy_in_the_laboratory_eV": 753, "eV_Å²": {"r²SCAN": 1320.0, "ZBL": 1410.0}}}}, {"energy_eV": 1000, "area_Å²": {"r²SCAN": 2.09, "LDA": 2.08, "PBE0": 2.09, "ωB97M-V": 2.09, "Hartree–Fock": 2.1, "ZBL": 2.25, "Kr–C": 2.01, "Molière": 2.32}, "formulas'_errors_in_%_of_r²SCAN's_area": {"ZBL": 8.0, "Kr–C": -3.9, "Molière": 11.0}, "nuclear_stopping": {"Sb on W": {"energy_in_the_laboratory_eV": 1662, "eV_Å²": {"r²SCAN": 1660.0, "ZBL": 1800.0}}, "W on Sb": {"energy_in_the_laboratory_eV": 2510, "eV_Å²": {"r²SCAN": 2510.0, "ZBL": 2710.0}}}}, {"energy_eV": 3000, "area_Å²": {"r²SCAN": 1.18, "LDA": 1.17, "PBE0": 1.18, "ωB97M-V": 1.18, "Hartree–Fock": 1.18, "ZBL": 1.27, "Kr–C": 1.14, "Molière": 1.35}, "formulas'_errors_in_%_of_r²SCAN's_area": {"ZBL": 7.9, "Kr–C": -3.0, "Molière": 15.0}, "nuclear_stopping": {"Sb on W": {"energy_in_the_laboratory_eV": 4987, "eV_Å²": {"r²SCAN": 2820.0, "ZBL": 3040.0}}, "W on Sb": {"energy_in_the_laboratory_eV": 7530, "eV_Å²": {"r²SCAN": 4250.0, "ZBL": 4590.0}}}}]}, "electronic_states": {"about": "In r²SCAN. The screening is the energy as a share of the bare nuclei's repulsion. The spin is the excess of electrons with one spin over those with the other, or 2S. Where S² is well over S(S + 1), the determinant mixes several spin states, and its spin needn't be the true ground state's. Other methods' spins are given where their lowest configuration's differs. A dipole is positive if the second atom's end is. The next configuration's energy is over the lowest's, and is given only where one that was run lies within 1 eV. It has to differ in its numbers of σ, π, δ or φ electrons, or of doubly filled orbitals.", "values": [{"distance_Å": 0.4, "screening": 0.0608, "electrons": "43 σ, 52 π, 24 δ, 6 φ", "S²": 1.76, "highest_filled_level_eV": -5.4, "dipole_D": 1.4, "spin_in_other_methods": {"PBE0": 3, "ωB97M-V": 3, "Hartree–Fock": 3}, "next_configuration_eV": 0.21, "starts_tried": 20}, {"distance_Å": 0.45, "screening": 0.0472, "electrons": "43 σ, 52 π, 24 δ, 6 φ", "S²": 1.75, "highest_filled_level_eV": -4.14, "dipole_D": 3.28, "starts_tried": 15}, {"distance_Å": 0.5, "screening": 0.0374, "electrons": "44 σ, 52 π, 24 δ, 5 φ", "spin": 3, "S²": 3.76, "highest_filled_level_eV": -4.54, "dipole_D": 0.91, "starts_tried": 16}, {"distance_Å": 0.6, "screening": 0.0245, "electrons": "45 σ, 52 π, 24 δ, 4 φ", "S²": 0.75, "highest_filled_level_eV": -5.52, "dipole_D": 2.58, "starts_tried": 7}, {"distance_Å": 0.7, "screening": 0.0163, "electrons": "45 σ, 52 π, 24 δ, 4 φ", "S²": 0.75, "highest_filled_level_eV": -5.14, "dipole_D": 1.51, "starts_tried": 6}, {"distance_Å": 0.8, "screening": 0.011, "electrons": "45 σ, 52 π, 24 δ, 4 φ", "S²": 0.75, "highest_filled_level_eV": -4.97, "dipole_D": 1.1, "starts_tried": 7}, {"distance_Å": 0.9, "screening": 0.00758, "electrons": "45 σ, 52 π, 24 δ, 4 φ", "S²": 0.75, "highest_filled_level_eV": -4.98, "dipole_D": 1.2, "starts_tried": 7}, {"screening": 0.00536, "electrons": "45 σ, 52 π, 24 δ, 4 φ", "S²": 0.75, "highest_filled_level_eV": -4.99, "dipole_D": 1.31, "starts_tried": 9}, {"distance_Å": 1.1, "screening": 0.00383, "electrons": "45 σ, 52 π, 24 δ, 4 φ", "S²": 0.75, "highest_filled_level_eV": -4.97, "dipole_D": 1.21, "starts_tried": 13}, {"distance_Å": 1.2, "screening": 0.00275, "electrons": "45 σ, 52 π, 24 δ, 4 φ", "S²": 0.75, "highest_filled_level_eV": -4.79, "dipole_D": 0.97, "next_configuration_eV": 0.62, "starts_tried": 31}, {"distance_Å": 1.3, "screening": 0.00197, "electrons": "46 σ, 52 π, 23 δ, 4 φ", "S²": 0.8, "highest_filled_level_eV": -4.7, "dipole_D": -0.05, "next_configuration_eV": 0.4, "starts_tried": 32}, {"distance_Å": 1.4, "screening": 0.00141, "electrons": "46 σ, 52 π, 23 δ, 4 φ", "S²": 0.87, "highest_filled_level_eV": -4.48, "dipole_D": -0.34, "spin_in_other_methods": {"Hartree–Fock": 5}, "next_configuration_eV": 0.93, "starts_tried": 32}, {"distance_Å": 1.5, "screening": 0.000997, "electrons": "47 σ, 52 π, 22 δ, 4 φ", "spin": 3, "S²": 3.79, "highest_filled_level_eV": -4.5, "dipole_D": -0.45, "spin_in_other_methods": {"Hartree–Fock": 5}, "next_configuration_eV": 0.42, "starts_tried": 27}, {"distance_Å": 1.6, "screening": 0.000678, "electrons": "47 σ, 52 π, 22 δ, 4 φ", "spin": 3, "S²": 3.78, "highest_filled_level_eV": -4.5, "dipole_D": 0.17, "spin_in_other_methods": {"Hartree–Fock": 5}, "next_configuration_eV": 0.99, "starts_tried": 27}, {"distance_Å": 1.8, "screening": 0.00026, "electrons": "47 σ, 52 π, 22 δ, 4 φ", "spin": 3, "S²": 3.79, "highest_filled_level_eV": -4.93, "dipole_D": 1.69, "next_configuration_eV": 0.37, "starts_tried": 27}, {"distance_Å": 2.0, "screening": 3.48e-05, "electrons": "47 σ, 52 π, 22 δ, 4 φ", "spin": 3, "S²": 3.84, "highest_filled_level_eV": -4.98, "dipole_D": 2.44, "next_configuration_eV": 0.94, "starts_tried": 25}, {"distance_Å": 2.2, "screening": -7.33e-05, "electrons": "47 σ, 52 π, 22 δ, 4 φ", "spin": 3, "S²": 4.02, "highest_filled_level_eV": -5.02, "dipole_D": 2.87, "starts_tried": 27}, {"distance_Å": 2.4, "screening": -0.000116, "electrons": "47 σ, 52 π, 22 δ, 4 φ", "spin": 3, "S²": 4.42, "highest_filled_level_eV": -5.09, "dipole_D": 3.04, "starts_tried": 26}]}, "convergence_with_the_basis": [{"distance_Å": 0.6, "r²SCAN_eV": {"double_zeta": 2243.5, "triple_zeta": 2217.6, "quadruple_zeta": 2209.7}, "triple_over_quadruple_in_%": 0.4}, {"distance_Å": 1.0, "r²SCAN_eV": {"double_zeta": 297.5, "triple_zeta": 291.1, "quadruple_zeta": 289.1}, "triple_over_quadruple_in_%": 0.7}, {"distance_Å": 1.5, "r²SCAN_eV": {"double_zeta": 36.58, "triple_zeta": 36.11, "quadruple_zeta": 35.8}, "triple_over_quadruple_in_%": 0.9}, {"distance_Å": 1.8, "r²SCAN_eV": {"double_zeta": 7.982, "triple_zeta": 7.839, "quadruple_zeta": 7.764}, "triple_over_quadruple_in_%": 1.0}], "against_VASP": {"about": "How close VASP's PAW files can come. These are other runs than those above: r²SCAN without spin and with Fermi smearing of 0.3 eV, for the pair and its atoms, so that both codes treat spin and occupations alike. The values are free energies. VASP had its PBE-made files, a cubic box of 11 Å and the stated cutoff. Its error is against PySCF with all electrons, and includes those of its frozen cores, its overlapping spheres, its cutoff and its box, and that of PySCF's basis. The box's reached 3.5% in tests with Cs, at 3 eV. VASP's error is given as a percentage only where the all-electron repulsion is over 3 eV. A null is a run that didn't converge or finish, as VASP's may not where its spheres overlap far.", "values": [{"distance_Å": 1.1, "all_electrons_eV": 186.0, "VASP_eV": {"Sb and W at 400 eV": 56.08, "Sb and W_sv at 400 eV": 96.93, "Sb_sv_GW and W_sv_GW at 900 eV": 204.4}, "error_in_%": {"Sb and W at 400 eV": -69.8, "Sb and W_sv at 400 eV": -47.9, "Sb_sv_GW and W_sv_GW at 900 eV": 9.9}}, {"distance_Å": 1.2, "all_electrons_eV": 121.2, "VASP_eV": {"Sb and W at 400 eV": 44.38, "Sb and W_sv at 400 eV": 72.32, "Sb_sv_GW and W_sv_GW at 900 eV": 129.0}, "error_in_%": {"Sb and W at 400 eV": -63.4, "Sb and W_sv at 400 eV": -40.3, "Sb_sv_GW and W_sv_GW at 900 eV": 6.5}}, {"distance_Å": 1.3, "all_electrons_eV": 79.01, "VASP_eV": {"Sb and W at 400 eV": 34.88, "Sb and W_sv at 400 eV": 53.59, "Sb_sv_GW and W_sv_GW at 900 eV": 82.06}, "error_in_%": {"Sb and W at 400 eV": -55.9, "Sb and W_sv at 400 eV": -32.2, "Sb_sv_GW and W_sv_GW at 900 eV": 3.9}}, {"distance_Å": 1.4, "all_electrons_eV": 51.4, "VASP_eV": {"Sb and W at 400 eV": 26.97, "Sb and W_sv at 400 eV": 39.07, "Sb_sv_GW and W_sv_GW at 900 eV": 52.52}, "error_in_%": {"Sb and W at 400 eV": -47.5, "Sb and W_sv at 400 eV": -24.0, "Sb_sv_GW and W_sv_GW at 900 eV": 2.2}}, {"distance_Å": 1.5, "all_electrons_eV": 33.15, "VASP_eV": {"Sb and W at 400 eV": 20.05, "Sb and W_sv at 400 eV": 27.57, "Sb_sv_GW and W_sv_GW at 900 eV": 33.58}, "error_in_%": {"Sb and W at 400 eV": -39.5, "Sb and W_sv at 400 eV": -16.8, "Sb_sv_GW and W_sv_GW at 900 eV": 1.3}}, {"distance_Å": 1.6, "all_electrons_eV": 20.5, "VASP_eV": {"Sb and W at 400 eV": 13.75, "Sb and W_sv at 400 eV": 18.25, "Sb_sv_GW and W_sv_GW at 900 eV": 20.7}, "error_in_%": {"Sb and W at 400 eV": -33.0, "Sb and W_sv at 400 eV": -11.0, "Sb_sv_GW and W_sv_GW at 900 eV": 1.0}}, {"distance_Å": 1.8, "all_electrons_eV": 5.389, "VASP_eV": {"Sb and W at 400 eV": 3.629, "Sb and W_sv at 400 eV": 5.115, "Sb_sv_GW and W_sv_GW at 900 eV": 5.421}, "error_in_%": {"Sb and W at 400 eV": -32.7, "Sb and W_sv at 400 eV": -5.1, "Sb_sv_GW and W_sv_GW at 900 eV": 0.6}}, {"distance_Å": 2.0, "all_electrons_eV": -1.486, "VASP_eV": {"Sb and W at 400 eV": -2.003, "Sb and W_sv at 400 eV": -1.571, "Sb_sv_GW and W_sv_GW at 900 eV": -1.504}}, {"distance_Å": 2.2, "all_electrons_eV": -4.116, "VASP_eV": {"Sb and W at 400 eV": -4.274, "Sb and W_sv at 400 eV": -4.155, "Sb_sv_GW and W_sv_GW at 900 eV": -4.13}}, {"distance_Å": 2.4, "all_electrons_eV": -4.7, "VASP_eV": {"Sb and W at 400 eV": -4.732, "Sb and W_sv at 400 eV": -4.701, "Sb_sv_GW and W_sv_GW at 900 eV": -4.701}}]}, "notes_on_the_results": {"doubts": ["CCSD(T) gave no result at 0.45 Å, as it or its Hartree–Fock run didn't converge, or its frozen orbitals had no gap above them in the smaller basis."]}, "run_times": ["a free atom's levels in PySCF, in r²SCAN and then Hartree–Fock, to choose its frozen core, 2 runs (1 atoms): 17 to 18 s each on 16 vCPUs (AMD EPYC).", "all-electron runs of a free atom in PySCF: a search of its configurations in r²SCAN, and then LDA, PBE0, ωB97M-V, Hartree–Fock, MP2 and CCSD(T), 2 runs (1 atoms): 137 to 366 s each on 16 vCPUs (AMD EPYC, Intel Xeon).", "all-electron runs of the pair at each distance in PySCF: a search of its configurations in r²SCAN, and then LDA, PBE0, ωB97M-V, Hartree–Fock, MP2 and CCSD(T) (2 atoms): 8,217 s on 32 vCPUs (AMD EPYC).", "a search of the pair's configurations, in all-electron Hartree–Fock in PySCF (2 atoms): 3,982 s on 32 vCPUs (AMD EPYC).", "all-electron runs of a free atom in PySCF, from each high-spin filling of its s and d orbitals: r²SCAN, LDA, PBE0, ωB97M-V, Hartree–Fock, MP2 and CCSD(T) (1 atoms): 236 s on 16 vCPUs (Intel Xeon).", "all-electron r²SCAN single points without spin in PySCF, of the pair and its atoms (2 atoms): 759 s on 16 vCPUs (AMD EPYC)."]}